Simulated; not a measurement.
{"formula": "ErNiGa4", "space_group": "Cmcm", "property": "relaxed structure and formation energy", "method": {"name": "r²SCAN", "program": "our DFT code", "known_error": "On compounds of trivalent lanthanides with 4f in the core in our tests, it missed measured volumes by 1.5% and five formation enthalpies by 0.1 eV per atom on average. Its competing phases and elements may have used one too. Put on one zero, their energies agreed within 0.13 meV per atom in nine of ten, but about one magnetic run in fifty ended in another state."}, "notes": ["A learned potential took the relaxation's first steps, and DFT finished it. No distortion of lower symmetry was looked for, except any that an order of spins or orbitals brings, so the crystal may be unstable against one.", "The hull is built from a list of measured and predicted phases of these elements, in the same method. Most of those were relaxed by a learned potential and then loosely by DFT, which in a few left the potential's cell as it was.", "The states at the Fermi level are averaged over about 0.1 eV.", "A label such as Ga1 counts that element's sites, in the structure's order.", "Our list of phases has no other structure of this formula, so none was compared.", "Er is calculated as trivalent, with its 4f electrons held in the core, so their moment and levels are left out. Its PAW file is pslibrary's, regenerated with an added f projector that was set by agreement with VASP.", "Holding 4f in the core leaves false steps in formation energy from one lanthanide to the next. The energy above the hull mostly cancels these steps. A frozen 4f shell overstates the lanthanides' contraction. In our r²SCAN tests against measured cells, insulators' volumes were typically 2% too large with Pr or Nd and 1 to 2% too small with Dy to Tm, against 0.5% too large with Y, La or Lu."], "structure": {"cell": {"a": 4.036, "b": 15.022, "c": 6.534}, "sites": [["Er", "4c", 0, 0.3795, 0.25], ["Ni", "4c", 0, 0.7246, 0.25], ["Ga", "4a", 0, 0, 0], ["Ga", "4c", 0, 0.5701, 0.25], ["Ga", "8f", 0, 0.1852, 0.0518]], "relaxed_in": "r²SCAN", "before_relaxation": {"source": "a calculated one from the Materials Project", "space_group": "Cmcm", "cell": {"a": 4.05, "b": 15.02, "c": 6.51}, "sites": [["Er", "4c", 0, 0.3797, 0.25], ["Ni", "4c", 0, 0.7243, 0.25], ["Ga", "4a", 0, 0, 0], ["Ga", "4c", 0, 0.57, 0.25], ["Ga", "8f", 0, 0.1852, 0.0513]]}}, "values": {"formation_energy_eV_per_atom": -0.558, "energy_above_hull_meV_per_atom": 7, "band_gap_eV": 0.0, "states_at_fermi_level_per_eV_per_atom": 0.29, "unenhanced_sommerfeld_coefficient_mJ_per_K2_per_mol_of_atoms": 0.68, "density_g_per_cm3": 8.46, "volume_Å3_per_atom": 16.51, "magnetic_order_without_4f_moments": "none", "dimensions_of_bonding": 3, "is_polar": false, "nearest_neighbours_Å": {"Ni–Ga": 2.32, "Ga–Ga": 2.59, "Er–Ga": 2.86}, "neighbours": {"Er": "13 Ga at 2.86 to 3.35 Å and 2 Ni at 3.08 Å", "Ni": "7 Ga (1 at 2.32, 2 at 2.39 and 4 at 2.47 Å) and 2 Er at 3.08 Å", "Ga1": "8 Ga (6 at 2.80 and 2 at 3.27 Å) and 4 Er at 3.17 Å [distorted cuboctahedron]", "Ga2": "1 Ni at 2.32 Å, 8 Ga (4 at 2.80 and 4 at 2.96 Å) and 3 Er (1 at 2.86 and 2 at 3.35 Å) [distorted cuboctahedron]", "Ga3": "3 Ni (1 at 2.39 and 2 at 2.47 Å), 6 Ga at 2.59 to 2.96 Å and 3 Er (2 at 2.98 and 1 at 3.19 Å)"}, "shortest_distances_of_other_pairs_Å": {"Ni–Ni": 3.92}, "lowest_mixture_of_other_formulas": [{"formula": "ErNi3Ga9", "space_group": "R32", "share_of_atoms": 0.433, "formation_energy_eV_per_atom": -0.466, "structure_is_by_analogy": true}, {"formula": "ErGa2", "space_group": "P6/mmm", "share_of_atoms": 0.4, "formation_energy_eV_per_atom": -0.731, "structure_is_from": "the Materials Project"}, {"formula": "Ni2Ga3", "space_group": "P-3m1", "share_of_atoms": 0.167, "formation_energy_eV_per_atom": -0.426, "structure_is_from": "the Materials Project"}], "energy_above_that_mixture_meV_per_atom": 7}, "notes_on_the_results": {"notes": ["The formation energy is relative to hcp Er (taken without spin, though weak 5d moments would lower it by about 20 meV per atom), ferromagnetic fcc Ni and α-Ga.", "The relaxed crystal is itself among the listed phases, one from the Materials Project, and the Materials Project or the COD lists a sample in its space group.", "No lower state came from starting with parallel or opposed spins."]}, "run_times": {"relaxation_and_ground_state": ["The learned potential PET-OMat, first guess at the structure, which DFT may not use (12 atoms): 11 s on 4 vCPUs (AMD EPYC).", "Our DFT code, r²SCAN single point, 8 runs (12 atoms): from 13 s (192 k-points, light settings) to 46 s (162 k-points, spin-polarised, light settings) on 4 vCPUs (AMD EPYC), summing to 3.0 min.", "Our DFT code, r²SCAN single point, 5 runs: from 12 s (12 atoms, 480 k-points) to 43 s (24 atoms, 96 k-points, spin-polarised, light settings) on 16 vCPUs (AMD EPYC), summing to 2.2 min.", "Our DFT code, r²SCAN relaxation, 2 runs (12 atoms): 16 s (480 k-points, 4 steps) and 22 s (200 k-points, 6 steps) on 16 vCPUs (AMD EPYC).", "Our DFT code, r²SCAN single point with band energies (12 atoms, 240 k-points, bands at 217 k-points): 15 s on 16 vCPUs (AMD EPYC).", "Together these used 62 vCPU-minutes."]}}